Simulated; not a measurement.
{"material": "amorphous SiO₂/largely crystalline HfO₂ with an oxide layer of 75% Dy and 25% Lu", "family": "dipole layers between amorphous silica and largely crystalline hafnia", "design": {"dopant": "Dy", "codopant": "Lu", "share": 25}, "added_cations_1e14_per_cm2": {"Dy": 5.44, "Lu": 1.81}, "method": "Learned potentials made this structure. NEP89 quenched the two films, and PET-MAD relaxed them, and then, with every mass set to 25 u, melted the middle of the stack at 5000 K, held it at 3200 K for 4.5 ps, cooled it to 1400 K in 9 ps and then to 100 K, and relaxed it. r²SCAN in our DFT code at 500 eV (PAW, Γ point, dipole correction) then relaxed it for up to 12 steps, towards 0.12 eV/Å. Atoms tagged 0 stayed where the potentials put them, and those tagged 2 moved as one body. The undoped stacks' and crystalline oxides' values were calculated beforehand in our DFT code, with the same PAW files. A threshold shift is the vacuum step of a blank, which is the same stack with a layer of HfO₂, less this stack's. The learned potential is poor for open 4f shells, so it melted Y in place of Dy, and only the DFT relaxation tells the two apart. There Dy is trivalent, with its 4f electrons held in the core, so their levels are left out of the gap.", "check_against_measurements": "This method missed its check: for six elements, differences between mean shifts were 0.32 V off, where 0.25 was allowed and predicting no change gives 0.44. That supports a large change's direction, and not its size. The other quantities are unchecked. Measured with Dy alone, in other stacks: about −0.25 V from a 1 nm cap, of which an unknown share reached the interface (Van Elshocht et al., Journal of Vacuum Science and Technology B 27, 209, 2009). No measured shift was compared for Lu.", "limits": "There is no silicon channel, gate metal or fixed charge, and the layer was put at the interface by hand. The potentials have no explicit long-range electrostatics. PET-MAD's energies favour large dipoles more than r²SCAN's do, so it probably exaggerates differences between layers. The slab's free faces can set its gap. The melt's height is fixed by an assumed volume for each oxide, which the added thickness mostly repeats.", "note": "This is one small glass. Its step scatters from glass to glass by 0.6 to 1.2 V, depending on the layer, so only the mean of many is a prediction. A state's shares are as our DFT code divides it among the atoms, and another division would give other shares.", "caution": "Some of these results are doubtful; see the notes after them.", "zero_of_the_shifts": "The blank only adds HfO₂ to HfO₂, which should shift nothing, yet its vacuum step lies 0.26 ± 0.05 V from that of the stack with no layer, for an unknown cause. So the zero of these shifts is unsure by about that much, and those from the blank were mostly more negative than the measured ones.", "threshold_shift_of_all_cells_V": {"mean": -0.38, "standard_error": 0.07, "cells": 128, "mean_from_the_stack_with_no_layer": -0.116}, "r2SCAN": {"vacuum_step_hafnia_less_silica_eV": 0.191, "slab_gap_eV": 3.307, "highest_filled_state_shares": {"O": 0.92, "Si": 0.0, "Hf": 0.02, "Dy": 0.02, "Lu": 0.04}, "lowest_empty_state_shares": {"O": 0.66, "Si": 0.3, "Hf": 0.0, "Dy": 0.02, "Lu": 0.02}, "threshold_shift_V": -1.468, "largest_force_left_eV_per_angstrom": 0.087, "dopants": {"Dy": {"effective_coordination_number": 5.28, "oxygen_bond_angstrom": 2.273, "share_of_its_oxygens_on_Si": 0.43, "share_of_its_oxygens_on_Hf": 0.57}, "Lu": {"effective_coordination_number": 4.78, "oxygen_bond_angstrom": 2.143, "share_of_its_oxygens_on_Si": 0.6, "share_of_its_oxygens_on_Hf": 0.4}}, "Si_O_Si_bridges": 42, "oxygens_on_one_Si": 12, "O_O_bonds": 0}, "structure_from_the_learned_potentials": {"cell_angstrom": [10.5, 10.5, 29.0], "elements": "O O O O O O Si O Si Si Si O O O O O Si Si Si O O O O O O Si Si Si O O O Si O O O O Si O O O O Si O O O O Si Si O O Si Si O O Si O O O O O Si Si Si Si O O O Si O O O Si O O Hf O O Hf Hf Hf O O O Hf O O O O Hf O O O Hf O O Hf O O O O Hf O Hf O O Hf O O O O O O Hf Hf Hf O Hf Hf O O O Hf Hf O Hf O O O Hf O Hf O O O O O O O O Hf Hf O O Hf O Dy Lu O Dy O Dy O Dy O Dy O O Lu O O O O Dy O", "tags": "01000110010010111010110110011101111010000110111101110000110000011010101022221112112112212212212122211122122221112211111112221112121121212122221111111111111111111111", "positions_angstrom": [[2.609, 7.785, 8.189], [7.447, 4.005, 11.797], [5.663, 5.964, 8.406], [4.306, 8.141, 6.24], [8.296, 1.01, 6.077], [6.491, 7.426, 11.878], [9.663, 10.18, 12.077], [8.242, 5.737, 7.401], [5.286, 4.387, 8.34], [8.914, 4.598, 11.507], [10.488, 8.053, 6.355], [6.395, 3.799, 7.33], [5.325, 1.964, 11.754], [2.153, 3.563, 5.621], [5.339, 3.736, 9.79], [9.876, 0.404, 10.642], [4.44, 2.646, 10.582], [8.825, 5.439, 5.914], [1.223, 7.187, 9.011], [3.838, 4.085, 7.678], [4.253, 1.392, 9.463], [0.638, 2.556, 9.826], [0.274, 1.742, 5.91], [6.147, 10.418, 13.241], [1.549, 5.658, 11.981], [6.728, 1.001, 6.407], [0.624, 3.317, 6.155], [9.884, 2.306, 13.473], [7.778, 7.147, 9.635], [9.058, 0.988, 12.984], [6.477, 1.127, 8.035], [5.519, 0.446, 9.103], [9.974, 3.632, 12.392], [5.872, 10.25, 10.527], [5.264, 5.227, 12.708], [6.797, 8.0, 7.425], [0.321, 4.069, 9.237], [1.538, 8.068, 5.837], [9.853, 0.628, 8.105], [2.889, 5.972, 6.165], [6.051, 10.086, 5.984], [2.199, 7.086, 12.035], [9.396, 4.388, 9.946], [4.785, 4.361, 5.261], [3.692, 10.385, 12.082], [3.076, 3.176, 11.113], [5.286, 0.34, 12.015], [0.287, 0.957, 9.443], [9.567, 6.902, 5.617], [1.08, 5.588, 9.234], [5.176, 6.874, 12.675], [7.989, 7.456, 11.255], [9.976, 4.324, 5.585], [4.895, 9.647, 8.305], [7.15, 6.618, 8.218], [6.222, 2.207, 5.424], [1.589, 7.833, 10.539], [1.651, 0.124, 9.339], [7.487, 4.775, 5.152], [0.604, 3.731, 7.709], [3.409, 4.463, 6.144], [5.507, 8.925, 6.987], [6.265, 3.812, 5.71], [6.614, 4.391, 13.196], [3.822, 7.277, 11.694], [0.049, 7.833, 8.006], [0.51, 9.777, 12.837], [2.859, 7.511, 6.605], [8.956, 6.215, 11.733], [9.984, 9.557, 6.006], [8.704, 8.868, 11.701], [9.77, 0.587, 6.498], [8.849, 3.521, 21.834], [1.856, 8.772, 21.841], [7.099, 10.185, 22.32], [3.599, 1.126, 23.849], [7.613, 5.285, 14.065], [1.684, 3.367, 19.673], [3.589, 5.964, 18.479], [5.351, 2.273, 23.422], [5.382, 4.741, 18.288], [10.108, 2.769, 17.783], [3.604, 8.817, 23.8], [3.523, 0.579, 17.56], [3.654, 7.331, 20.002], [1.852, 6.05, 22.032], [7.102, 6.376, 23.844], [7.063, 7.551, 19.959], [7.101, 4.935, 22.318], [1.852, 3.522, 21.837], [0.094, 4.76, 20.041], [5.354, 3.519, 21.836], [3.6, 10.185, 22.323], [3.616, 9.923, 20.257], [8.851, 8.77, 21.838], [7.097, 6.081, 18.56], [0.102, 6.376, 23.846], [5.35, 0.798, 22.034], [7.101, 1.127, 23.844], [0.381, 5.911, 16.149], [0.037, 5.848, 18.141], [9.53, 2.957, 14.903], [8.85, 2.273, 23.419], [3.602, 3.568, 23.794], [6.94, 10.035, 20.119], [1.853, 7.521, 23.424], [1.851, 0.8, 22.033], [0.1, 1.128, 23.847], [3.603, 6.374, 23.844], [3.554, 4.375, 20.095], [9.18, 7.272, 18.597], [1.54, 7.006, 18.756], [0.101, 10.186, 22.322], [3.601, 4.935, 22.318], [8.675, 8.869, 19.71], [7.33, 2.204, 19.413], [5.55, 3.317, 19.662], [2.052, 6.268, 15.163], [7.161, 4.659, 20.198], [5.31, 7.235, 18.187], [2.262, 1.944, 18.408], [5.352, 7.522, 23.42], [1.851, 2.272, 23.422], [0.1, 8.818, 23.797], [5.28, 8.649, 19.726], [7.042, 2.101, 16.652], [2.253, 4.394, 14.628], [8.851, 0.797, 22.032], [2.035, 8.669, 19.761], [5.349, 8.77, 21.835], [6.838, 0.623, 17.976], [8.726, 10.282, 18.256], [5.352, 6.047, 22.029], [0.093, 2.082, 20.113], [7.099, 8.818, 23.794], [5.088, 9.798, 18.036], [7.101, 3.569, 23.796], [8.657, 4.739, 18.062], [0.098, 3.569, 23.793], [0.101, 4.937, 22.319], [8.852, 7.522, 23.423], [8.852, 6.049, 22.032], [0.143, 9.597, 20.106], [8.998, 3.288, 19.577], [2.089, 9.723, 18.061], [0.994, 3.052, 16.158], [6.048, 1.101, 14.97], [7.128, 6.32, 16.578], [2.034, 0.081, 14.169], [2.017, 7.622, 13.575], [3.162, 9.509, 10.137], [4.966, 7.482, 14.126], [7.773, 4.124, 15.875], [3.972, 0.668, 15.591], [5.78, 7.959, 16.086], [3.37, 6.652, 16.536], [6.303, 3.143, 14.19], [1.849, 3.756, 12.608], [1.881, 4.572, 17.983], [6.742, 9.972, 16.2], [4.948, 1.78, 18.517], [1.01, 1.976, 13.545], [0.282, 0.66, 18.275], [1.299, 0.896, 16.091]]}, "structure_after_r2SCAN": {"cell_angstrom": [10.5, 10.5, 29.0], "elements": "O O O O O O Si O Si Si Si O O O O O Si Si Si O O O O O O Si Si Si O O O Si O O O O Si O O O O Si O O O O Si Si O O Si Si O O Si O O O O O Si Si Si Si O O O Si O O O Si O O Hf O O Hf Hf Hf O O O Hf O O O O Hf O O O Hf O O Hf O O O O Hf O Hf O O Hf O O O O O O Hf Hf Hf O Hf Hf O O O Hf Hf O Hf O O O Hf O Hf O O O O O O O O Hf Hf O O Hf O Dy Lu O Dy O Dy O Dy O Dy O O Lu O O O O Dy O", "tags": "01000110010010111010110110011101111010000110111101110000110000011010101022221112112112212212212122211122122221112211111112221112121121212122221111111111111111111111", "positions_angstrom": [[2.609, 7.785, 8.189], [7.326, 3.869, 11.579], [5.663, 5.964, 8.406], [4.306, 8.141, 6.24], [8.296, 1.01, 6.077], [6.367, 7.31, 11.697], [9.48, 10.121, 11.98], [8.242, 5.737, 7.401], [5.286, 4.387, 8.34], [8.793, 4.526, 11.444], [10.488, 8.053, 6.355], [6.395, 3.799, 7.33], [4.901, 1.993, 11.737], [2.153, 3.563, 5.621], [5.337, 3.684, 9.758], [9.677, 0.372, 10.558], [4.244, 2.695, 10.436], [8.825, 5.439, 5.914], [1.195, 7.156, 9.017], [3.838, 4.085, 7.678], [4.14, 1.426, 9.322], [0.537, 2.527, 9.834], [0.274, 1.742, 5.91], [5.987, 10.441, 13.12], [1.526, 5.744, 12.383], [6.728, 1.001, 6.407], [0.624, 3.317, 6.155], [9.813, 2.192, 13.348], [7.815, 7.131, 9.587], [8.916, 0.916, 12.895], [6.477, 1.127, 8.035], [5.446, 0.501, 9.063], [9.867, 3.558, 12.292], [5.766, 10.362, 10.5], [5.144, 5.106, 12.5], [6.797, 8.0, 7.425], [0.271, 4.043, 9.23], [1.538, 8.068, 5.837], [9.853, 0.628, 8.105], [2.889, 5.972, 6.165], [6.051, 10.086, 5.984], [2.141, 7.18, 12.066], [9.337, 4.39, 9.881], [4.785, 4.361, 5.261], [3.533, 10.284, 11.973], [2.888, 3.409, 10.741], [5.071, 0.368, 11.948], [0.208, 0.929, 9.472], [9.567, 6.902, 5.617], [1.056, 5.564, 9.277], [5.08, 6.75, 12.508], [7.906, 7.385, 11.213], [9.976, 4.324, 5.585], [4.895, 9.647, 8.305], [7.15, 6.618, 8.218], [6.222, 2.207, 5.424], [1.51, 7.794, 10.537], [1.574, 0.1, 9.4], [7.487, 4.775, 5.152], [0.604, 3.731, 7.709], [3.409, 4.463, 6.144], [5.507, 8.925, 6.987], [6.265, 3.812, 5.71], [6.48, 4.242, 12.981], [3.726, 7.218, 11.569], [0.049, 7.833, 8.006], [0.345, 9.645, 12.621], [2.859, 7.511, 6.605], [8.861, 6.143, 11.695], [9.984, 9.557, 6.006], [8.511, 8.824, 11.651], [9.77, 0.587, 6.498], [8.738, 3.168, 21.451], [1.745, 8.419, 21.458], [6.988, 9.833, 21.937], [3.488, 0.773, 23.466], [7.543, 5.106, 13.79], [1.521, 2.99, 19.292], [3.468, 5.592, 18.113], [5.24, 1.92, 23.039], [5.302, 4.368, 17.882], [10.255, 2.648, 17.617], [3.493, 8.464, 23.417], [3.479, 0.144, 17.48], [3.534, 6.983, 19.637], [1.741, 5.697, 21.649], [6.991, 6.024, 23.461], [6.967, 7.205, 19.611], [6.989, 4.583, 21.935], [1.74, 3.169, 21.454], [-0.011, 4.43, 19.717], [5.243, 3.166, 21.452], [3.489, 9.832, 21.94], [3.5, 9.603, 19.789], [8.739, 8.417, 21.455], [6.993, 5.75, 18.223], [-0.009, 6.024, 23.463], [5.238, 0.446, 21.651], [6.99, 0.774, 23.461], [0.28, 5.638, 15.801], [-0.07, 5.451, 17.785], [9.502, 2.838, 14.778], [8.739, 1.921, 23.036], [3.491, 3.215, 23.411], [6.845, 9.682, 19.744], [1.742, 7.168, 23.041], [1.74, 0.447, 21.65], [-0.011, 0.775, 23.464], [3.492, 6.022, 23.462], [3.46, 4.012, 19.712], [9.11, 6.892, 18.29], [1.418, 6.617, 18.422], [-0.01, 9.834, 21.939], [3.49, 4.583, 21.935], [8.596, 8.51, 19.346], [7.261, 1.868, 19.136], [5.451, 3.003, 19.311], [1.91, 6.024, 14.805], [7.045, 4.328, 19.84], [5.199, 6.852, 17.847], [2.178, 1.562, 18.06], [5.241, 7.169, 23.037], [1.74, 1.92, 23.039], [-0.011, 8.465, 23.414], [5.181, 8.253, 19.377], [6.966, 1.915, 16.455], [2.234, 4.11, 14.42], [8.74, 0.444, 21.649], [1.893, 8.286, 19.379], [5.238, 8.418, 21.452], [6.795, 0.318, 17.714], [8.644, 9.933, 17.9], [5.241, 5.695, 21.646], [-0.038, 1.686, 19.8], [6.987, 8.466, 23.411], [5.101, 9.364, 17.66], [6.99, 3.217, 23.413], [8.528, 4.385, 17.725], [-0.013, 3.216, 23.41], [-0.01, 4.584, 21.936], [8.74, 7.169, 23.04], [8.741, 5.696, 21.649], [0.038, 9.241, 19.728], [8.9, 2.963, 19.281], [1.922, 9.344, 17.673], [1.063, 2.745, 15.891], [5.79, 1.024, 14.885], [7.114, 6.119, 16.275], [1.848, -0.242, 14.035], [2.035, 7.863, 13.547], [3.123, 9.441, 10.042], [4.892, 7.345, 13.954], [7.686, 3.918, 15.616], [3.734, 0.458, 15.501], [5.779, 7.795, 15.86], [3.192, 6.308, 16.199], [6.147, 3.02, 13.989], [1.72, 3.645, 12.422], [1.838, 4.227, 17.626], [6.668, 9.84, 15.87], [4.901, 1.364, 18.312], [0.927, 1.837, 13.316], [0.166, 0.327, 17.886], [0.858, 0.572, 15.75]]}, "notes_on_the_results": {"known_limit": "Where our DFT code holds a lanthanide's 4f shell in the core, it uses pslibrary's PAW files with an added f projector. That projector was set by agreement with VASP, so a repeat in VASP isn't wholly independent. "}, "run_times": ["melt and quench of 2 cells with the learned potential PET-MAD, 64 runs (164 atoms): 1,991 to 6,834 s each on 4 vCPUs (AMD EPYC, Intel Xeon).", "r²SCAN relaxation in our DFT code, 128 runs (164 atoms): 151 to 884 s each on 16 vCPUs (AMD EPYC, Intel Xeon).", "HSE06 single point in our DFT code, 4 runs (164 atoms): 485 to 964 s each on 16 vCPUs (AMD EPYC, Intel Xeon)."]}